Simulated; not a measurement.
{"formula": "CaYCuTe2Se", "space_group": "Cmcm", "property": "large polarons", "method": {"name": "r²SCAN+rVV10, by Fröhlich's model and Feynman's solution of it, from the band masses, the Born charges and the vibrations at Γ, with the response to a field in r²SCAN", "program": "dft", "known_error": "In our tests on six simple semiconductors and halides, the electrons' coupling lay within 20% of the value that follows from measurements in five (listed by Devreese, arXiv:cond-mat/0004497) and was half of it in CuCl (whose measured phonon we took from memory), and holes, edges of d or f bands and compounds of Pb, Bi or Po weren't tested."}, "notes": ["Spin–orbit coupling is left out. Where an edge is made of the levels of Te or Se, other than s levels, it can change that carrier's mass severalfold, and the other values change with the mass.", "Masses are in electron masses, at the polar phonons' energy from each band edge, and α is the Fröhlich coupling. The model leaves out short-range forces, which can trap a carrier whatever its α.", "Here k is in the reciprocal vectors of the cell that is given.", "The remaining notes are on the crystal's structure and ground state.", "r²SCAN+rVV10 puts Cu's and Ag's filled d levels too high, so such a compound's gap is typically 0.6 to 1.1 eV too narrow, and can close.", "With spin–orbit coupling a gap in r²SCAN+rVV10 is usually too narrow, so it needn't be nearer the real one than the gap without."], "caution": "Some of these results are doubtful; see the notes after them.", "values": {"electron_frohlich_coupling": 1.14, "electron_polaron_binding_meV": 28, "electron_polaron_mass_m_e": 0.75, "hole_frohlich_coupling": 0.969, "hole_polaron_binding_meV": 24, "hole_polaron_mass_m_e": 0.56, "mean_longitudinal_polar_phonon_meV": 24}, "structure": {"cell": {"a": 4.175, "b": 13.958, "c": 10.667}, "sites": [["Ca", "4c", 0, 0.2668, 0.25], ["Y", "4a", 0, 0, 0], ["Cu", "4c", 0, 0.5219, 0.25], ["Te", "8f", 0, 0.3513, 0.5694], ["Se", "4c", 0, 0.9219, 0.25]], "relaxed_in": "r²SCAN+rVV10", "starting_structure": "a calculated one from the Open Quantum Materials Database"}, "ground_state": {"method": "r²SCAN+rVV10", "program": "dft", "energy_above_hull_meV_per_atom": 36, "magnetic_order": "none"}, "notes_on_the_results": {"notes": ["ε∞ is 8.72 and ε₀ is 17.8, and 1/ε∞ − 1/ε₀, as a mean over directions, is 0.0581. The longitudinal polar modes that screen most lie between 18 and 27 meV.", "Electrons, at the zone-boundary point k = (0, 1, 0): the conductivity mass is 0.60, and α uses ⟨√m⟩² = 0.66. Summed over the polar modes, α is 1.14, and with a mean phonon of 24 meV the length √(ħ/2mω) is 15.6 Å. The polaron is bound by 27.7 meV, and its mass is 0.75. By direction and band, the masses run from about 0.34 to 1.0 or more, so one mass stands for them only roughly.", "Holes, at Γ: the conductivity mass is 0.46, and α uses ⟨√m⟩² = 0.50. Summed over the polar modes, α is 0.97, and with a mean phonon of 24 meV the length √(ħ/2mω) is 17.8 Å. The polaron is bound by 23.7 meV, and its mass is 0.56. With the band's anisotropy, the coupling is taken to add to the polaron's mass as α = 1.11 would in a round band.", "With so narrow a calculated gap, ε∞ and a light band's mass can be far off, and the polarons' values with them."]}, "run_times": {"this_property": ["r²SCAN+rVV10 finite-difference Γ-point phonons with their ground state (12 atoms, 96 k-points): 4.2 min on 16 vCPUs (Intel Xeon).", "r²SCAN DFPT permittivity and Born charges with their ground state (12 atoms, 96 k-points, 324-point k-mesh for the density and further k-points of its own for the field's response): 4.2 min on 16 vCPUs (Intel Xeon).", "r²SCAN+rVV10 single point with band energies, 2 runs (12 atoms, 96 k-points, bands at 56 k-points): 8 to 17 s each on 16 vCPUs (AMD EPYC).", "Together these used 2.3 vCPU-hours."]}}